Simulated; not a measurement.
{"formula": "BiAl(PO4)2", "space_group": "C2/m", "property": "refractive index and optical absorption", "method": {"name": "r²SCAN by independent particles, moved to HSE06's gap, without excitons, local fields, phonons or spin–orbit coupling", "program": "dft", "known_error": "In our tests on 54 crystals with direct gaps over 1.2 eV, it missed the refractive index measured below the gap by 3% on average, while Abbe numbers were about a quarter too high, and absorption near the edge was often only half the measured."}, "notes": ["If p, d or f levels of Bi form a band edge, spin–orbit coupling mixes them, which can brighten a weak or forbidden transition, though not one that parity forbids, and can shrink the spread between polarisations.", "The onsets share the error of HSE06's gap. In our tests on 56 compounds of Tl, Pb or Bi, HSE06 without spin–orbit coupling missed the measured gap by 0.5 eV on average, and was usually too wide.", "The remaining notes are on the crystal's structure and ground state.", "With spin–orbit coupling a gap in r²SCAN is usually too narrow, so it needn't be nearer the real one than the gap without."], "caution": "Some of these results are doubtful; see the notes after them.", "structure": {"cell": {"a": 7.886, "b": 5.163, "c": 6.901, "beta": 92.34}, "sites": [["Bi", "2a", 0, 0, 0], ["Al", "2c", 0, 0, 0.5], ["P", "4i", 0.3592, 0, 0.7198], ["O", "4i", 0.2253, 0, 0.5594], ["O", "4i", 0.2951, 0, 0.9269], ["O", "8j", 0.0282, 0.2534, 0.2973]], "relaxed_in": "r²SCAN", "starting_structure": "a calculated one from the Alexandria database"}, "values": {"refractive_index_at_long_wavelengths": 1.82, "electronic_permittivity": 3.31, "refractive_index_at_589_nm": 1.85, "refractive_index_at_589_nm_by_polarisation": {"along b": 1.81, "perpendicular to the bc plane": 1.84, "along c": 1.88}, "birefringence_at_long_wavelengths": 0.066, "birefringence_at_589_nm": 0.068, "abbe_number": 43, "onset_of_direct_absorption_at_1_per_μm_eV": 5.55, "onset_above_band_gap_eV": 0.38, "onset_of_direct_absorption_at_10_per_μm_eV": 5.71, "direct_absorption_at_589_nm_per_μm": 0, "efficiency_of_an_ideal_solar_cell_0.5_μm_thick_by_direct_absorption_percent": 0.0}, "ground_state": {"method": "r²SCAN", "program": "dft", "energy_above_hull_meV_per_atom": 24, "magnetic_order": "none"}, "notes_on_the_results": {"notes": ["Every transition is moved up by 1.07 eV, which makes the least direct gap 5.43 eV, as in HSE06. The band gap in HSE06 is 5.17 eV, and without phonons nothing is absorbed between the two.", "The transition across r²SCAN's least direct gap, at Γ, is forbidden or nearly so: its Kane energy 2|p|²/m is under 0.01 eV. The first transition at that point whose mean Kane energy is 1 eV or more lies 1.18 eV higher.", "Some polarisation reaches 1 per μm at 5.53 eV, and at 5.68 eV all of them do, a spread of 0.15 eV. The first polarisation lies along b and the last nearly perpendicular to the ab plane, 90° apart.", "Up to 12 eV, the mean ε₂, smoothed, has a peak of 4.5 at 8.0 eV.", "Spin–orbit coupling, which is left out, narrows the least direct gap by 0.93 eV, and may move the onsets by as much.", "The remaining notes are on the crystal's structure and ground state.", "Without spin–orbit coupling, a wide gap in r²SCAN of an oxide of Bi is typically within about 10% of the measured edge of absorption."]}, "run_times": {"this_property": ["HSE06 single point with band energies (12 atoms, 48 k-points, bands at 5 k-points): 14 s on 16 vCPUs (AMD EPYC).", "r²SCAN single point with independent-particle optics, 2 runs (12 atoms, 128 k-points): 12 s (1 k-point for the optics, 20 empty bands) and 5.1 min (33 empty bands) on 4 vCPUs (AMD EPYC).", "Together these used 25 vCPU-minutes."]}}